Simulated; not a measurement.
{"material": "amorphous Y₀.₈Ti₀.₂O₁.₆ on 4H-SiC", "family": "amorphous insulators on GaN and silicon carbide", "design": {"channel": "4H-SiC", "host": "Y", "guest": "Ti", "share": 0.2, "nitrogen": 0}, "what": "one periodic stack of amorphous Y₀.₈Ti₀.₂O₁.₆ and 4H-SiC(0001), with two interfaces", "formula": "Ti7Y28C120H24O68Si120", "method": "Quenched from the melt with the learned potential PET-MAD, and partly relaxed in r²SCAN with the channel's inner planes held. The barriers use this stack's line-up, HSE06 edges for the channel, and dielectric-dependent PBE0 edges for the vibrating glass. The channel is two mirrored halves, whose backs are capped with hydrogen and face each other across a gap.", "check_against_measurements": {"summary": "Barriers for holes were compared with 18 photoemission values from three groups, mostly of simple oxides on GaN. A change of insulator within one group's values was 0.63 eV off, against 1.03 eV for predicting no change, but among the metal oxides alone it was hardly better than predicting no change. Barriers for electrons failed the same check (1.6 eV off, no better than no change), and oxynitrides, the interface's own dipole and the other properties are unchecked.", "properties": {"barrier for holes": {"bar": "missed, with an error in a change of 0.63 eV, where 0.5 was allowed and predicting no change gives 1.03", "least_change_taken_as_resolved": "0.65 eV"}}, "failed": {"barrier for electrons": "an error in a change of 1.63 eV, against a bar of 0.50 and 1.60 for predicting no change"}}, "known_limit": "Against 12 measured cases on GaN and SiC, ten of this method's conduction edges were within about 0.8 eV, as often high as low. MgO's was about 3 eV too low, and that of an oxide of Al and Ti 1.5 eV too high. So a change in the barrier for electrons between insulators was no better than predicting none.", "caveats": ["By our own rule, a cell is partly crystallised if its cations' strongest Bragg peak is over half a perfect crystal's. Glassy ones have 0.15 to 0.4 of it, and some lie between.", "The hybrid's gaps of these glasses can miss those of real films by about 2 eV either way. Silica's is 9.9 eV against a measured 8.9 (Afanas'ev and Stesmans, 2000), and MgO's barriers on GaN are 2.3 eV for holes and 0.1 for electrons, against a measured 1.2 and 2.8 (Supardan and colleagues, 2019)."], "quench_ps": 13.8, "partly_crystallised": false, "strongest_bragg_peak_of_the_cations": 0.452, "barriers_ev": {"electrons": -0.241, "holes": 2.607}, "r2scan_gap_at_one_k_point_ev": 1.894, "largest_force_left_ev_angstrom": 0.076, "structure_from_learned_potential": {"lattice_angstrom": [[9.228, 5.328, 0.0], [-9.228, 5.328, 0.0], [0.0, 0.0, 45.065]], "sites_fractional": [["Si", 0.9957, 0.5017, 0.6094], ["Si", 0.1668, 0.8322, 0.6097], ["Si", 0.0015, 0.0048, 0.6079], ["Si", 0.1685, 0.3359, 0.6069], ["Si", 0.333, 0.6651, 0.61], ["Si", 0.3334, 0.1715, 0.6088], ["Si", 0.5073, 0.5044, 0.6088], ["Si", 0.6678, 0.8388, 0.6084], ["Si", 0.4964, 0.0026, 0.6101], ["Si", 0.6658, 0.3349, 0.6086], ["Si", 0.8377, 0.6784, 0.6066], ["Si", 0.8317, 0.1683, 0.6078], ["C", 0.1659, 0.666, 0.5951], ["C", 0.3317, 0.0018, 0.5953], ["C", 0.1673, 0.169, 0.5937], ["C", 0.3378, 0.5024, 0.5946], ["C", 0.4989, 0.8361, 0.596], ["C", 0.5011, 0.3354, 0.5943], ["C", 0.6684, 0.6727, 0.594], ["C", 0.8338, 0.0032, 0.5939], ["C", 0.6645, 0.1675, 0.5948], ["C", 0.8316, 0.5046, 0.5948], ["C", 0.0054, 0.8397, 0.5939], ["C", 0.9992, 0.3361, 0.5947], ["Si", 0.1665, 0.6664, 0.553], ["Si", 0.3329, 0.0001, 0.553], ["Si", 0.1668, 0.1667, 0.5521], ["Si", 0.3344, 0.5007, 0.5526], ["Si", 0.4995, 0.8339, 0.5531], ["Si", 0.5, 0.3335, 0.5525], ["Si", 0.6665, 0.6676, 0.5522], ["Si", 0.8333, 0.0004, 0.5522], ["Si", 0.6657, 0.1664, 0.5526], ["Si", 0.833, 0.5007, 0.5525], ["Si", 0.0015, 0.8346, 0.5522], ["Si", 0.9998, 0.3341, 0.5525], ["C", 0.1667, 0.5, 0.5384], ["C", 0.3333, 0.8333, 0.5384], ["C", 0.1667, 1.0, 0.5384], ["C", 0.3333, 0.3333, 0.5384], ["C", 0.5, 0.6667, 0.5384], ["C", 0.5, 0.1667, 0.5384], ["C", 0.6667, 0.5, 0.5384], ["C", 0.8333, 0.8333, 0.5384], ["C", 0.6667, 1.0, 0.5384], ["C", 0.8333, 0.3333, 0.5384], ["C", 0.0, 0.6667, 0.5384], ["C", 0.0, 0.1667, 0.5384], ["Si", 0.1667, 0.5, 0.4964], ["Si", 0.3333, 0.8333, 0.4964], ["Si", 0.1667, 1.0, 0.4964], ["Si", 0.3333, 0.3333, 0.4964], ["Si", 0.5, 0.6667, 0.4964], ["Si", 0.5, 0.1667, 0.4964], ["Si", 0.6667, 0.5, 0.4964], ["Si", 0.8333, 0.8333, 0.4964], ["Si", 0.6667, 1.0, 0.4964], ["Si", 0.8333, 0.3333, 0.4964], ["Si", 0.0, 0.6667, 0.4964], ["Si", 0.0, 0.1667, 0.4964], ["C", 0.1667, 0.6667, 0.4824], ["C", 0.3333, 0.0, 0.4824], ["C", 0.1667, 0.1667, 0.4824], ["C", 0.3333, 0.5, 0.4824], ["C", 0.5, 0.8333, 0.4824], ["C", 0.5, 0.3333, 0.4824], ["C", 0.6667, 0.6667, 0.4824], ["C", 0.8333, 0.0, 0.4824], ["C", 0.6667, 0.1667, 0.4824], ["C", 0.8333, 0.5, 0.4824], ["C", 0.0, 0.8333, 0.4824], ["C", 0.0, 0.3333, 0.4824], ["Si", 0.1667, 0.6667, 0.4405], ["Si", 0.3333, 0.0, 0.4405], ["Si", 0.1667, 0.1667, 0.4405], ["Si", 0.3333, 0.5, 0.4405], ["Si", 0.5, 0.8333, 0.4405], ["Si", 0.5, 0.3333, 0.4405], ["Si", 0.6667, 0.6667, 0.4405], ["Si", 0.8333, 0.0, 0.4405], ["Si", 0.6667, 0.1667, 0.4405], ["Si", 0.8333, 0.5, 0.4405], ["Si", 0.0, 0.8333, 0.4405], ["Si", 0.0, 0.3333, 0.4405], ["C", 1.0, 0.5, 0.4266], ["C", 0.1667, 0.8333, 0.4266], ["C", 0.0, 0.0, 0.4266], ["C", 0.1667, 0.3333, 0.4266], ["C", 0.3333, 0.6667, 0.4266], ["C", 0.3333, 0.1667, 0.4266], ["C", 0.5, 0.5, 0.4266], ["C", 0.6667, 0.8333, 0.4266], ["C", 0.5, 1.0, 0.4266], ["C", 0.6667, 0.3333, 0.4266], ["C", 0.8333, 0.6667, 0.4266], ["C", 0.8333, 0.1667, 0.4266], ["Si", 1.0, 0.5, 0.3846], ["Si", 0.1667, 0.8333, 0.3846], ["Si", 0.0, 0.0, 0.3846], ["Si", 0.1667, 0.3333, 0.3846], ["Si", 0.3333, 0.6667, 0.3846], ["Si", 0.3333, 0.1667, 0.3846], ["Si", 0.5, 0.5, 0.3846], ["Si", 0.6667, 0.8333, 0.3846], ["Si", 0.5, 1.0, 0.3846], ["Si", 0.6667, 0.3333, 0.3846], ["Si", 0.8333, 0.6667, 0.3846], ["Si", 0.8333, 0.1667, 0.3846], ["C", 0.1667, 0.6667, 0.3706], ["C", 0.3333, 0.0, 0.3706], ["C", 0.1667, 0.1667, 0.3706], ["C", 0.3333, 0.5, 0.3706], ["C", 0.5, 0.8333, 0.3706], ["C", 0.5, 0.3333, 0.3706], ["C", 0.6667, 0.6667, 0.3706], ["C", 0.8333, 0.0, 0.3706], ["C", 0.6667, 0.1667, 0.3706], ["C", 0.8333, 0.5, 0.3706], ["C", 0.0, 0.8333, 0.3706], ["C", 0.0, 0.3333, 0.3706], ["H", 0.1667, 0.6667, 0.3469], ["H", 0.3333, 0.0, 0.3469], ["H", 0.1667, 0.1667, 0.3469], ["H", 0.3333, 0.5, 0.3469], ["H", 0.5, 0.8333, 0.3469], ["H", 0.5, 0.3333, 0.3469], ["H", 0.6667, 0.6667, 0.3469], ["H", 0.8333, 0.0, 0.3469], ["H", 0.6667, 0.1667, 0.3469], ["H", 0.8333, 0.5, 0.3469], ["H", 0.0, 0.8333, 0.3469], ["H", 0.0, 0.3333, 0.3469], ["Si", 0.0059, 0.4982, 0.0007], ["Si", 0.1652, 0.8333, 0.9998], ["Si", 0.9994, 0.0009, 0.9995], ["Si", 0.1667, 0.3322, 0.9993], ["Si", 0.331, 0.6707, 0.0002], ["Si", 0.3324, 0.1674, 0.0005], ["Si", 0.5002, 0.5025, 0.9993], ["Si", 0.6628, 0.8327, 0.0002], ["Si", 0.4952, 0.999, 0.9982], ["Si", 0.6714, 0.3324, 0.0005], ["Si", 0.8315, 0.6671, 0.9991], ["Si", 0.8319, 0.1651, 0.9997], ["C", 0.1654, 0.6681, 0.0148], ["C", 0.3314, 0.0001, 0.0137], ["C", 0.1663, 0.1671, 0.014], ["C", 0.3324, 0.5009, 0.0131], ["C", 0.4986, 0.8357, 0.014], ["C", 0.5028, 0.3352, 0.013], ["C", 0.6655, 0.6668, 0.0137], ["C", 0.832, 0.9994, 0.0135], ["C", 0.6648, 0.1638, 0.0135], ["C", 0.8364, 0.5007, 0.0133], ["C", 0.9987, 0.8337, 0.0134], ["C", 0.9998, 0.3298, 0.014], ["Si", 0.1664, 0.6671, 0.0561], ["Si", 0.333, 0.9997, 0.0557], ["Si", 0.1664, 0.1667, 0.0558], ["Si", 0.3332, 0.5001, 0.0554], ["Si", 0.4997, 0.8341, 0.0557], ["Si", 0.5007, 0.3339, 0.0555], ["Si", 0.6664, 0.6666, 0.0557], ["Si", 0.8331, 0.9999, 0.0556], ["Si", 0.6661, 0.1656, 0.0556], ["Si", 0.834, 0.5003, 0.0556], ["Si", 0.9998, 0.8334, 0.0555], ["Si", 0.0, 0.3325, 0.0559], ["C", 0.1667, 0.5, 0.0697], ["C", 0.3333, 0.8333, 0.0697], ["C", 0.1667, 1.0, 0.0697], ["C", 0.3333, 0.3333, 0.0697], ["C", 0.5, 0.6667, 0.0697], ["C", 0.5, 0.1667, 0.0697], ["C", 0.6667, 0.5, 0.0697], ["C", 0.8333, 0.8333, 0.0697], ["C", 0.6667, 1.0, 0.0697], ["C", 0.8333, 0.3333, 0.0697], ["C", 0.0, 0.6667, 0.0697], ["C", 0.0, 0.1667, 0.0697], ["Si", 0.1667, 0.5, 0.1117], ["Si", 0.3333, 0.8333, 0.1117], ["Si", 0.1667, 1.0, 0.1117], ["Si", 0.3333, 0.3333, 0.1117], ["Si", 0.5, 0.6667, 0.1117], ["Si", 0.5, 0.1667, 0.1117], ["Si", 0.6667, 0.5, 0.1117], ["Si", 0.8333, 0.8333, 0.1117], ["Si", 0.6667, 1.0, 0.1117], ["Si", 0.8333, 0.3333, 0.1117], ["Si", 0.0, 0.6667, 0.1117], ["Si", 0.0, 0.1667, 0.1117], ["C", 0.1667, 0.6667, 0.1257], ["C", 0.3333, 0.0, 0.1257], ["C", 0.1667, 0.1667, 0.1257], ["C", 0.3333, 0.5, 0.1257], ["C", 0.5, 0.8333, 0.1257], ["C", 0.5, 0.3333, 0.1257], ["C", 0.6667, 0.6667, 0.1257], ["C", 0.8333, 0.0, 0.1257], ["C", 0.6667, 0.1667, 0.1257], ["C", 0.8333, 0.5, 0.1257], ["C", 0.0, 0.8333, 0.1257], ["C", 0.0, 0.3333, 0.1257], ["Si", 0.1667, 0.6667, 0.1676], ["Si", 0.3333, 0.0, 0.1676], ["Si", 0.1667, 0.1667, 0.1676], ["Si", 0.3333, 0.5, 0.1676], ["Si", 0.5, 0.8333, 0.1676], ["Si", 0.5, 0.3333, 0.1676], ["Si", 0.6667, 0.6667, 0.1676], ["Si", 0.8333, 0.0, 0.1676], ["Si", 0.6667, 0.1667, 0.1676], ["Si", 0.8333, 0.5, 0.1676], ["Si", 0.0, 0.8333, 0.1676], ["Si", 0.0, 0.3333, 0.1676], ["C", 1.0, 0.5, 0.1815], ["C", 0.1667, 0.8333, 0.1815], ["C", 0.0, 0.0, 0.1815], ["C", 0.1667, 0.3333, 0.1815], ["C", 0.3333, 0.6667, 0.1815], ["C", 0.3333, 0.1667, 0.1815], ["C", 0.5, 0.5, 0.1815], ["C", 0.6667, 0.8333, 0.1815], ["C", 0.5, 1.0, 0.1815], ["C", 0.6667, 0.3333, 0.1815], ["C", 0.8333, 0.6667, 0.1815], ["C", 0.8333, 0.1667, 0.1815], ["Si", 1.0, 0.5, 0.2235], ["Si", 0.1667, 0.8333, 0.2235], ["Si", 0.0, 0.0, 0.2235], ["Si", 0.1667, 0.3333, 0.2235], ["Si", 0.3333, 0.6667, 0.2235], ["Si", 0.3333, 0.1667, 0.2235], ["Si", 0.5, 0.5, 0.2235], ["Si", 0.6667, 0.8333, 0.2235], ["Si", 0.5, 1.0, 0.2235], ["Si", 0.6667, 0.3333, 0.2235], ["Si", 0.8333, 0.6667, 0.2235], ["Si", 0.8333, 0.1667, 0.2235], ["C", 0.1667, 0.6667, 0.2375], ["C", 0.3333, 0.0, 0.2375], ["C", 0.1667, 0.1667, 0.2375], ["C", 0.3333, 0.5, 0.2375], ["C", 0.5, 0.8333, 0.2375], ["C", 0.5, 0.3333, 0.2375], ["C", 0.6667, 0.6667, 0.2375], ["C", 0.8333, 0.0, 0.2375], ["C", 0.6667, 0.1667, 0.2375], ["C", 0.8333, 0.5, 0.2375], ["C", 0.0, 0.8333, 0.2375], ["C", 0.0, 0.3333, 0.2375], ["H", 0.1667, 0.6667, 0.2612], ["H", 0.3333, 0.0, 0.2612], ["H", 0.1667, 0.1667, 0.2612], ["H", 0.3333, 0.5, 0.2612], ["H", 0.5, 0.8333, 0.2612], ["H", 0.5, 0.3333, 0.2612], ["H", 0.6667, 0.6667, 0.2612], ["H", 0.8333, 0.0, 0.2612], ["H", 0.6667, 0.1667, 0.2612], ["H", 0.8333, 0.5, 0.2612], ["H", 0.0, 0.8333, 0.2612], ["H", 0.0, 0.3333, 0.2612], ["Y", 0.9036, 0.0283, 0.7443], ["O", 0.3264, 0.6526, 0.6459], ["Y", 0.0636, 0.7376, 0.7417], ["O", 0.9102, 0.0313, 0.7988], ["O", 0.8473, 0.2174, 0.7081], ["O", 0.038, 0.2202, 0.9078], ["Y", 0.6303, 0.378, 0.8032], ["O", 0.3272, 0.6833, 0.9646], ["O", 0.6699, 0.3339, 0.6452], ["O", 0.3028, 0.1849, 0.704], ["Y", 0.3496, 0.3814, 0.6738], ["Y", 0.8352, 0.2895, 0.8682], ["O", 0.4896, 0.0814, 0.7108], ["O", 0.8267, 0.1651, 0.9627], ["Ti", 0.096, 0.384, 0.9295], ["Ti", 0.8242, 0.8493, 0.6678], ["O", 0.1738, 0.4255, 0.6973], ["O", 0.6472, 0.2203, 0.8376], ["O", 0.952, 0.2802, 0.823], ["Y", 0.2258, 0.4517, 0.744], ["O", 0.9545, 0.5156, 0.8531], ["Y", 0.095, 0.7509, 0.8608], ["O", 0.7221, 0.0931, 0.9076], ["Y", 0.006, 0.4968, 0.8052], ["O", 0.4967, 0.9025, 0.8035], ["O", 0.4895, 0.0127, 0.6469], ["Ti", 0.3205, 0.8942, 0.8086], ["O", 0.9996, 0.0085, 0.9633], ["O", 0.0898, 0.2316, 0.7615], ["O", 0.0243, 0.4925, 0.9646], ["Y", 0.4437, 0.9009, 0.741], ["O", 0.4813, 0.3648, 0.8401], ["O", 0.3404, 0.0494, 0.9122], ["O", 0.4449, 0.6484, 0.8502], ["O", 0.2662, 0.897, 0.7701], ["O", 0.2222, 0.4447, 0.8004], ["O", 0.912, 0.8265, 0.7524], ["Y", 0.6642, 0.1706, 0.6763], ["O", 0.4226, 0.8308, 0.9096], ["O", 0.2545, 0.4995, 0.9085], ["Y", 0.3262, 0.4154, 0.863], ["O", 0.6557, 0.7844, 0.9035], ["O", 0.1682, 0.8236, 0.6463], ["O", 0.6839, 0.8493, 0.6453], ["O", 0.1696, 0.3288, 0.643], ["O", 0.8258, 0.1669, 0.6444], ["Y", 0.5084, 0.3323, 0.9369], ["O", 0.6691, 0.9223, 0.7477], ["O", 0.658, 0.3606, 0.7088], ["O", 0.9604, 0.8281, 0.8407], ["O", 0.7716, 0.286, 0.7801], ["Y", 0.4676, 0.6659, 0.934], ["O", 0.9781, 0.5007, 0.6458], ["Y", 0.8465, 0.7726, 0.7986], ["Y", 0.9964, 0.204, 0.6749], ["O", 0.3322, 0.1762, 0.9643], ["O", 0.1646, 0.327, 0.9624], ["O", 0.7324, 0.6999, 0.6954], ["Ti", 0.472, 0.2794, 0.7268], ["O", 0.0671, 0.5316, 0.7561], ["Y", 0.1669, 0.1125, 0.9271], ["Ti", 0.3249, 0.8944, 0.9316], ["O", 0.3061, 0.9766, 0.8429], ["Y", 0.9796, 0.6314, 0.9375], ["Y", 0.9628, 0.0163, 0.8585], ["Y", 0.5653, 0.8613, 0.8729], ["O", 0.4531, 0.4523, 0.7232], ["O", 0.1574, 0.2067, 0.8383], ["O", 0.6803, 0.3251, 0.9635], ["O", 0.5272, 0.5056, 0.645], ["Y", 0.7301, 0.0941, 0.8061], ["O", 0.8317, 0.6646, 0.9631], ["O", 0.9493, 0.5804, 0.7061], ["O", 0.9099, 0.9925, 0.697], ["O", 0.9915, 0.0062, 0.6444], ["O", 0.8557, 0.5747, 0.7918], ["O", 0.3324, 0.1812, 0.6452], ["O", 0.4057, 0.6745, 0.7514], ["Y", 0.617, 0.6839, 0.7384], ["O", 0.6157, 0.6394, 0.7876], ["O", 0.9163, 0.3878, 0.9156], ["O", 0.2045, 0.7091, 0.8194], ["Ti", 0.0823, 0.2391, 0.8042], ["O", 0.2446, 0.8086, 0.7096], ["Y", 0.4592, 0.1872, 0.8684], ["Y", 0.8182, 0.9657, 0.931], ["Y", 0.158, 0.6228, 0.6758], ["O", 0.4862, 0.2679, 0.7657], ["O", 0.1646, 0.8283, 0.963], ["Y", 0.7747, 0.5322, 0.674], ["O", 0.5004, 0.5048, 0.9624], ["O", 0.48, 0.0003, 0.9618], ["O", 0.6546, 0.8286, 0.964], ["O", 0.1443, 0.7588, 0.9069], ["O", 0.3645, 0.3019, 0.8991], ["O", 0.7642, 0.0303, 0.8517], ["O", 0.8492, 0.7101, 0.643], ["Ti", 0.7452, 0.2344, 0.9324], ["Y", 0.8471, 0.3777, 0.7361], ["O", 0.9874, 0.951, 0.9017], ["Y", 0.4279, 0.6554, 0.8029], ["Y", 0.3052, 0.0056, 0.6766], ["O", 0.6398, 0.287, 0.9038]]}, "structure_after_r2scan": {"lattice_angstrom": [[9.228, 5.328, 0.0], [-9.228, 5.328, 0.0], [0.0, 0.0, 45.065]], "sites_fractional": [["Si", 0.996, 0.5004, 0.6092], ["Si", 0.1661, 0.8302, 0.6097], ["Si", 0.0004, 0.0023, 0.6076], ["Si", 0.1685, 0.3341, 0.607], ["Si", 0.3331, 0.6641, 0.6097], ["Si", 0.3327, 0.1687, 0.6087], ["Si", 0.5053, 0.5021, 0.6086], ["Si", 0.6671, 0.8365, 0.6082], ["Si", 0.497, 0.001, 0.6097], ["Si", 0.6655, 0.3335, 0.6083], ["Si", 0.8365, 0.6757, 0.6063], ["Si", 0.8321, 0.1668, 0.6075], ["C", 0.1658, 0.6648, 0.5951], ["C", 0.3315, 0.9999, 0.5953], ["C", 0.1667, 0.167, 0.5938], ["C", 0.3366, 0.5009, 0.5945], ["C", 0.499, 0.8346, 0.5958], ["C", 0.5003, 0.3334, 0.5943], ["C", 0.6674, 0.6705, 0.594], ["C", 0.8331, 0.0013, 0.5938], ["C", 0.665, 0.1665, 0.5947], ["C", 0.8316, 0.503, 0.5948], ["C", 0.0045, 0.8375, 0.5939], ["C", 0.9995, 0.3349, 0.5948], ["Si", 0.1664, 0.6662, 0.5529], ["Si", 0.3328, 0.9997, 0.5529], ["Si", 0.1667, 0.1663, 0.5522], ["Si", 0.3341, 0.5003, 0.5526], ["Si", 0.4997, 0.8336, 0.553], ["Si", 0.4998, 0.3331, 0.5525], ["Si", 0.6663, 0.6672, 0.5521], ["Si", 0.8331, 0.0001, 0.5521], ["Si", 0.6658, 0.1662, 0.5525], ["Si", 0.8329, 0.5005, 0.5524], ["Si", 0.0015, 0.8344, 0.5522], ["Si", 0.0, 0.3339, 0.5525], ["C", 0.1667, 0.5, 0.5384], ["C", 0.3333, 0.8333, 0.5384], ["C", 0.1667, 1.0, 0.5384], ["C", 0.3333, 0.3333, 0.5384], ["C", 0.5, 0.6667, 0.5384], ["C", 0.5, 0.1667, 0.5384], ["C", 0.6667, 0.5, 0.5384], ["C", 0.8333, 0.8333, 0.5384], ["C", 0.6667, 1.0, 0.5384], ["C", 0.8333, 0.3333, 0.5384], ["C", 0.0, 0.6667, 0.5384], ["C", 0.0, 0.1667, 0.5384], ["Si", 0.1667, 0.5, 0.4964], ["Si", 0.3333, 0.8333, 0.4964], ["Si", 0.1667, 1.0, 0.4964], ["Si", 0.3333, 0.3333, 0.4964], ["Si", 0.5, 0.6667, 0.4964], ["Si", 0.5, 0.1667, 0.4964], ["Si", 0.6667, 0.5, 0.4964], ["Si", 0.8333, 0.8333, 0.4964], ["Si", 0.6667, 1.0, 0.4964], ["Si", 0.8333, 0.3333, 0.4964], ["Si", 0.0, 0.6667, 0.4964], ["Si", 0.0, 0.1667, 0.4964], ["C", 0.1667, 0.6667, 0.4824], ["C", 0.3333, 0.0, 0.4824], ["C", 0.1667, 0.1667, 0.4824], ["C", 0.3333, 0.5, 0.4824], ["C", 0.5, 0.8333, 0.4824], ["C", 0.5, 0.3333, 0.4824], ["C", 0.6667, 0.6667, 0.4824], ["C", 0.8333, 0.0, 0.4824], ["C", 0.6667, 0.1667, 0.4824], ["C", 0.8333, 0.5, 0.4824], ["C", 0.0, 0.8333, 0.4824], ["C", 0.0, 0.3333, 0.4824], ["Si", 0.1667, 0.6667, 0.4405], ["Si", 0.3333, 0.0, 0.4405], ["Si", 0.1667, 0.1667, 0.4405], ["Si", 0.3333, 0.5, 0.4405], ["Si", 0.5, 0.8333, 0.4405], ["Si", 0.5, 0.3333, 0.4405], ["Si", 0.6667, 0.6667, 0.4405], ["Si", 0.8333, 0.0, 0.4405], ["Si", 0.6667, 0.1667, 0.4405], ["Si", 0.8333, 0.5, 0.4405], ["Si", 0.0, 0.8333, 0.4405], ["Si", 0.0, 0.3333, 0.4405], ["C", 1.0, 0.5, 0.4266], ["C", 0.1667, 0.8333, 0.4266], ["C", 0.0, 0.0, 0.4266], ["C", 0.1667, 0.3333, 0.4266], ["C", 0.3333, 0.6667, 0.4266], ["C", 0.3333, 0.1667, 0.4266], ["C", 0.5, 0.5, 0.4266], ["C", 0.6667, 0.8333, 0.4266], ["C", 0.5, 1.0, 0.4266], ["C", 0.6667, 0.3333, 0.4266], ["C", 0.8333, 0.6667, 0.4266], ["C", 0.8333, 0.1667, 0.4266], ["Si", 1.0, 0.5, 0.3846], ["Si", 0.1667, 0.8333, 0.3846], ["Si", 0.0, 0.0, 0.3846], ["Si", 0.1667, 0.3333, 0.3846], ["Si", 0.3333, 0.6667, 0.3846], ["Si", 0.3333, 0.1667, 0.3846], ["Si", 0.5, 0.5, 0.3846], ["Si", 0.6667, 0.8333, 0.3846], ["Si", 0.5, 1.0, 0.3846], ["Si", 0.6667, 0.3333, 0.3846], ["Si", 0.8333, 0.6667, 0.3846], ["Si", 0.8333, 0.1667, 0.3846], ["C", 0.1667, 0.6667, 0.3706], ["C", 0.3333, 0.0, 0.3706], ["C", 0.1667, 0.1667, 0.3706], ["C", 0.3333, 0.5, 0.3706], ["C", 0.5, 0.8333, 0.3706], ["C", 0.5, 0.3333, 0.3706], ["C", 0.6667, 0.6667, 0.3706], ["C", 0.8333, 0.0, 0.3706], ["C", 0.6667, 0.1667, 0.3706], ["C", 0.8333, 0.5, 0.3706], ["C", 0.0, 0.8333, 0.3706], ["C", 0.0, 0.3333, 0.3706], ["H", 0.1667, 0.6667, 0.3469], ["H", 0.3333, 0.0, 0.3469], ["H", 0.1667, 0.1667, 0.3469], ["H", 0.3333, 0.5, 0.3469], ["H", 0.5, 0.8333, 0.3469], ["H", 0.5, 0.3333, 0.3469], ["H", 0.6667, 0.6667, 0.3469], ["H", 0.8333, 0.0, 0.3469], ["H", 0.6667, 0.1667, 0.3469], ["H", 0.8333, 0.5, 0.3469], ["H", 0.0, 0.8333, 0.3469], ["H", 0.0, 0.3333, 0.3469], ["Si", 0.0051, 0.4965, 0.0008], ["Si", 0.1647, 0.8315, 0.9997], ["Si", 0.9999, 0.9991, 0.9996], ["Si", 0.1666, 0.3308, 0.9995], ["Si", 0.3307, 0.6693, 0.9998], ["Si", 0.3327, 0.1656, 0.0003], ["Si", 0.5002, 0.5003, 0.9995], ["Si", 0.6629, 0.8307, 0.0002], ["Si", 0.4952, 0.9967, 0.9983], ["Si", 0.672, 0.3307, 0.0003], ["Si", 0.831, 0.6655, 0.9991], ["Si", 0.832, 0.1628, 0.9999], ["C", 0.1656, 0.6666, 0.0145], ["C", 0.3313, 0.9985, 0.0135], ["C", 0.1668, 0.1659, 0.0138], ["C", 0.3324, 0.5, 0.0128], ["C", 0.4985, 0.8336, 0.0139], ["C", 0.5029, 0.3332, 0.0129], ["C", 0.6653, 0.6651, 0.0138], ["C", 0.8323, 0.9975, 0.0134], ["C", 0.6648, 0.162, 0.0133], ["C", 0.836, 0.4992, 0.0133], ["C", 0.9986, 0.8321, 0.0133], ["C", 0.9995, 0.3283, 0.0139], ["Si", 0.1665, 0.667, 0.056], ["Si", 0.3328, 0.9993, 0.0556], ["Si", 0.1665, 0.1664, 0.0557], ["Si", 0.3332, 0.5002, 0.0553], ["Si", 0.4996, 0.8337, 0.0556], ["Si", 0.5008, 0.3336, 0.0555], ["Si", 0.6664, 0.6664, 0.0557], ["Si", 0.8331, 0.9995, 0.0556], ["Si", 0.666, 0.1652, 0.0556], ["Si", 0.834, 0.5001, 0.0555], ["Si", 0.9998, 0.8331, 0.0554], ["Si", 0.9999, 0.3321, 0.0558], ["C", 0.1667, 0.5, 0.0697], ["C", 0.3333, 0.8333, 0.0697], ["C", 0.1667, 1.0, 0.0697], ["C", 0.3333, 0.3333, 0.0697], ["C", 0.5, 0.6667, 0.0697], ["C", 0.5, 0.1667, 0.0697], ["C", 0.6667, 0.5, 0.0697], ["C", 0.8333, 0.8333, 0.0697], ["C", 0.6667, 1.0, 0.0697], ["C", 0.8333, 0.3333, 0.0697], ["C", 0.0, 0.6667, 0.0697], ["C", 0.0, 0.1667, 0.0697], ["Si", 0.1667, 0.5, 0.1117], ["Si", 0.3333, 0.8333, 0.1117], ["Si", 0.1667, 1.0, 0.1117], ["Si", 0.3333, 0.3333, 0.1117], ["Si", 0.5, 0.6667, 0.1117], ["Si", 0.5, 0.1667, 0.1117], ["Si", 0.6667, 0.5, 0.1117], ["Si", 0.8333, 0.8333, 0.1117], ["Si", 0.6667, 1.0, 0.1117], ["Si", 0.8333, 0.3333, 0.1117], ["Si", 0.0, 0.6667, 0.1117], ["Si", 0.0, 0.1667, 0.1117], ["C", 0.1667, 0.6667, 0.1257], ["C", 0.3333, 0.0, 0.1257], ["C", 0.1667, 0.1667, 0.1257], ["C", 0.3333, 0.5, 0.1257], ["C", 0.5, 0.8333, 0.1257], ["C", 0.5, 0.3333, 0.1257], ["C", 0.6667, 0.6667, 0.1257], ["C", 0.8333, 0.0, 0.1257], ["C", 0.6667, 0.1667, 0.1257], ["C", 0.8333, 0.5, 0.1257], ["C", 0.0, 0.8333, 0.1257], ["C", 0.0, 0.3333, 0.1257], ["Si", 0.1667, 0.6667, 0.1676], ["Si", 0.3333, 0.0, 0.1676], ["Si", 0.1667, 0.1667, 0.1676], ["Si", 0.3333, 0.5, 0.1676], ["Si", 0.5, 0.8333, 0.1676], ["Si", 0.5, 0.3333, 0.1676], ["Si", 0.6667, 0.6667, 0.1676], ["Si", 0.8333, 0.0, 0.1676], ["Si", 0.6667, 0.1667, 0.1676], ["Si", 0.8333, 0.5, 0.1676], ["Si", 0.0, 0.8333, 0.1676], ["Si", 0.0, 0.3333, 0.1676], ["C", 1.0, 0.5, 0.1815], ["C", 0.1667, 0.8333, 0.1815], ["C", 0.0, 0.0, 0.1815], ["C", 0.1667, 0.3333, 0.1815], ["C", 0.3333, 0.6667, 0.1815], ["C", 0.3333, 0.1667, 0.1815], ["C", 0.5, 0.5, 0.1815], ["C", 0.6667, 0.8333, 0.1815], ["C", 0.5, 1.0, 0.1815], ["C", 0.6667, 0.3333, 0.1815], ["C", 0.8333, 0.6667, 0.1815], ["C", 0.8333, 0.1667, 0.1815], ["Si", 1.0, 0.5, 0.2235], ["Si", 0.1667, 0.8333, 0.2235], ["Si", 0.0, 0.0, 0.2235], ["Si", 0.1667, 0.3333, 0.2235], ["Si", 0.3333, 0.6667, 0.2235], ["Si", 0.3333, 0.1667, 0.2235], ["Si", 0.5, 0.5, 0.2235], ["Si", 0.6667, 0.8333, 0.2235], ["Si", 0.5, 1.0, 0.2235], ["Si", 0.6667, 0.3333, 0.2235], ["Si", 0.8333, 0.6667, 0.2235], ["Si", 0.8333, 0.1667, 0.2235], ["C", 0.1667, 0.6667, 0.2375], ["C", 0.3333, 0.0, 0.2375], ["C", 0.1667, 0.1667, 0.2375], ["C", 0.3333, 0.5, 0.2375], ["C", 0.5, 0.8333, 0.2375], ["C", 0.5, 0.3333, 0.2375], ["C", 0.6667, 0.6667, 0.2375], ["C", 0.8333, 0.0, 0.2375], ["C", 0.6667, 0.1667, 0.2375], ["C", 0.8333, 0.5, 0.2375], ["C", 0.0, 0.8333, 0.2375], ["C", 0.0, 0.3333, 0.2375], ["H", 0.1667, 0.6667, 0.2612], ["H", 0.3333, 0.0, 0.2612], ["H", 0.1667, 0.1667, 0.2612], ["H", 0.3333, 0.5, 0.2612], ["H", 0.5, 0.8333, 0.2612], ["H", 0.5, 0.3333, 0.2612], ["H", 0.6667, 0.6667, 0.2612], ["H", 0.8333, 0.0, 0.2612], ["H", 0.6667, 0.1667, 0.2612], ["H", 0.8333, 0.5, 0.2612], ["H", 0.0, 0.8333, 0.2612], ["H", 0.0, 0.3333, 0.2612], ["Y", 0.911, 0.0113, 0.7447], ["O", 0.3282, 0.654, 0.6456], ["Y", 0.0723, 0.7237, 0.7422], ["O", 0.917, 0.0137, 0.7993], ["O", 0.8489, 0.2161, 0.7071], ["O", 0.0408, 0.2072, 0.9077], ["Y", 0.6363, 0.3559, 0.8046], ["O", 0.3273, 0.6834, 0.9639], ["O", 0.6704, 0.3326, 0.6451], ["O", 0.3067, 0.1726, 0.7045], ["Y", 0.3518, 0.3695, 0.6736], ["Y", 0.8386, 0.2692, 0.8689], ["O", 0.4946, 0.0732, 0.7108], ["O", 0.8267, 0.1589, 0.9627], ["Ti", 0.0993, 0.3731, 0.9288], ["Ti", 0.8226, 0.8425, 0.6672], ["O", 0.1779, 0.4153, 0.6976], ["O", 0.6497, 0.1974, 0.8383], ["O", 0.9587, 0.2608, 0.8241], ["Y", 0.2299, 0.4368, 0.7439], ["O", 0.9563, 0.4957, 0.8523], ["Y", 0.1007, 0.7298, 0.8611], ["O", 0.7262, 0.084, 0.9072], ["Y", 0.0079, 0.4745, 0.805], ["O", 0.5009, 0.8875, 0.8033], ["O", 0.4918, 0.0104, 0.6465], ["Ti", 0.3251, 0.8777, 0.8089], ["O", 0.0012, 0.0052, 0.9633], ["O", 0.0925, 0.2167, 0.762], ["O", 0.0218, 0.4907, 0.9647], ["Y", 0.4506, 0.8932, 0.7411], ["O", 0.4872, 0.3465, 0.8406], ["O", 0.3346, 0.028, 0.9118], ["O", 0.4518, 0.6332, 0.8497], ["O", 0.2727, 0.8859, 0.7706], ["O", 0.2269, 0.4274, 0.8007], ["O", 0.92, 0.8112, 0.7529], ["Y", 0.6667, 0.1686, 0.6754], ["O", 0.4284, 0.8222, 0.9092], ["O", 0.2605, 0.486, 0.9079], ["Y", 0.3334, 0.3999, 0.8627], ["O", 0.6586, 0.7695, 0.9039], ["O", 0.1666, 0.8201, 0.6463], ["O", 0.6819, 0.8443, 0.6453], ["O", 0.1709, 0.3267, 0.6433], ["O", 0.8277, 0.1647, 0.6442], ["Y", 0.5122, 0.3304, 0.9372], ["O", 0.6762, 0.912, 0.7484], ["O", 0.6603, 0.354, 0.7081], ["O", 0.9673, 0.8082, 0.8403], ["O", 0.7837, 0.2701, 0.7813], ["Y", 0.4693, 0.6585, 0.9347], ["O", 0.9794, 0.4997, 0.6457], ["Y", 0.8494, 0.7524, 0.7986], ["Y", 0.9962, 0.1957, 0.6746], ["O", 0.3351, 0.1736, 0.9639], ["O", 0.1661, 0.3261, 0.9626], ["O", 0.7344, 0.6926, 0.6953], ["Ti", 0.4764, 0.2663, 0.7268], ["O", 0.0705, 0.5163, 0.7562], ["Y", 0.1693, 0.0958, 0.9274], ["Ti", 0.3264, 0.8785, 0.9325], ["O", 0.3096, 0.9566, 0.8435], ["Y", 0.9769, 0.626, 0.9379], ["Y", 0.9686, 0.9961, 0.8581], ["Y", 0.5694, 0.8446, 0.8731], ["O", 0.4537, 0.4387, 0.7241], ["O", 0.1652, 0.1879, 0.8384], ["O", 0.683, 0.3223, 0.9632], ["O", 0.5219, 0.5019, 0.6447], ["Y", 0.7369, 0.0742, 0.8064], ["O", 0.8298, 0.6617, 0.963], ["O", 0.953, 0.5711, 0.7068], ["O", 0.9109, 0.9845, 0.6972], ["O", 0.9883, 0.0008, 0.6442], ["O", 0.8558, 0.5535, 0.791], ["O", 0.3312, 0.1745, 0.6452], ["O", 0.4081, 0.6631, 0.751], ["Y", 0.6178, 0.6709, 0.7383], ["O", 0.6196, 0.6311, 0.7872], ["O", 0.9187, 0.3756, 0.9152], ["O", 0.2105, 0.6902, 0.8185], ["Ti", 0.089, 0.2219, 0.8047], ["O", 0.2514, 0.7983, 0.7097], ["Y", 0.4601, 0.168, 0.8697], ["Y", 0.8207, 0.9563, 0.9312], ["Y", 0.1608, 0.6116, 0.6759], ["O", 0.5014, 0.2544, 0.7656], ["O", 0.1621, 0.8253, 0.9626], ["Y", 0.7842, 0.529, 0.6738], ["O", 0.5002, 0.4998, 0.9626], ["O", 0.4799, 0.9946, 0.9618], ["O", 0.6539, 0.825, 0.964], ["O", 0.1462, 0.7374, 0.907], ["O", 0.366, 0.2838, 0.8988], ["O", 0.7694, 0.0092, 0.8518], ["O", 0.8469, 0.7048, 0.6428], ["Ti", 0.7474, 0.2262, 0.9325], ["Y", 0.8455, 0.3675, 0.7368], ["O", 0.9879, 0.9343, 0.9019], ["Y", 0.4291, 0.6416, 0.8027], ["Y", 0.3088, 0.9968, 0.676], ["O", 0.6399, 0.2759, 0.9041]]}, "definitions": "The barrier for holes is the channel's valence edge less the insulator's, and that for electrons is the insulator's conduction edge less the channel's. By our own rule, the glass's valence edge passes over one filled level for every 20 anions, which in oxides usually puts it 0.2 to 0.7 eV under the highest, and with nitrogen can put it further. Its conduction edge passes over up to as many empty levels that are spread over fewer than ten atoms.", "run_times": ["r²SCAN and HSE06 on the channel's crystal (8 atoms): 8 s on 16 vCPUs (Intel Xeon).", "melt, quench and vibrations of the glass with PET-MAD, 6 runs (104 atoms): 2,164 to 2,673 s each on 4 vCPUs (AMD EPYC).", "r²SCAN relaxation of the glass in the DFT code, 6 runs (104 atoms): 203 to 1,506 s each on 16 vCPUs (AMD EPYC, Intel Xeon).", "levels of the glass in the DFT code, once with HSE06 and twice with dielectric-dependent PBE0, 6 runs (104 atoms): 273 to 730 s each on 16 vCPUs (AMD EPYC, Intel Xeon).", "melt and quench of the insulator on the channel with PET-MAD, 10 runs (271 atoms): 1,185 to 1,852 s each on 16 vCPUs (AMD EPYC).", "r²SCAN relaxation of the stack in the DFT code, 10 runs (367 atoms): 269 to 738 s each on 16 vCPUs (Intel Xeon)."]}